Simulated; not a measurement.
{"material": "amorphous Si₀.₆B₀.₄O₀.₇₂N₀.₇₂ on GaN", "family": "amorphous insulators on GaN and silicon carbide", "design": {"channel": "GaN", "host": "Si", "guest": "B", "share": 0.4, "nitrogen": 0.5}, "what": "one cell of amorphous Si₀.₆B₀.₄O₀.₇₂N₀.₇₂", "formula": "B22N40O39Si33", "method": "Quenched from the melt with the learned potential PET-MAD, which also gave the vibrations, and relaxed with its cell in r²SCAN (our DFT code). The gap with vibrations is from one snapshot, so its difference from the gap at rest is noisy. A gap is at Γ. It passes over one filled level for every 20 anions, and up to as many empty ones that are spread over fewer than ten atoms. The optical permittivity is from r²SCAN in VASP.", "check_against_measurements": {"summary": "Barriers for holes were compared with 18 photoemission values from three groups, mostly of simple oxides on GaN. A change of insulator within one group's values was 0.63 eV off, against 1.03 eV for predicting no change, but among the metal oxides alone it was hardly better than predicting no change. Barriers for electrons failed the same check (1.6 eV off, no better than no change), and oxynitrides, the interface's own dipole and the other properties are unchecked.", "properties": {"barrier for holes": {"bar": "missed, with an error in a change of 0.63 eV, where 0.5 was allowed and predicting no change gives 1.03", "least_change_taken_as_resolved": "0.65 eV"}}, "failed": {"barrier for electrons": "an error in a change of 1.63 eV, against a bar of 0.50 and 1.60 for predicting no change"}}, "known_limit": "Against 12 measured cases on GaN and SiC, ten of this method's conduction edges were within about 0.8 eV, as often high as low. MgO's was about 3 eV too low, and that of an oxide of Al and Ti 1.5 eV too high. So a change in the barrier for electrons between insulators was no better than predicting none.", "caveats": ["By our own rule, a cell is partly crystallised if its cations' strongest Bragg peak is over half a perfect crystal's. Glassy ones have 0.15 to 0.4 of it, and some lie between.", "The hybrid's gaps of these glasses can miss those of real films by about 2 eV either way. Silica's is 9.9 eV against a measured 8.9 (Afanas'ev and Stesmans, 2000), and MgO's barriers on GaN are 2.3 eV for holes and 0.1 for electrons, against a measured 1.2 and 2.8 (Supardan and colleagues, 2019)."], "quench_ps": 13.8, "partly_crystallised": false, "density_g_cm3": 2.267, "optical_permittivity_zz": 2.77, "gap_ev": {"r2scan": 4.47, "hse06": 5.379, "dielectric_dependent_pbe0": 7.139, "dielectric_dependent_pbe0_with_vibrations": 6.919}, "cations": {"B": {"anions_around": 2.864, "median_bond_angstrom": 1.425}, "Si": {"anions_around": 3.97, "median_bond_angstrom": 1.697}}, "largest_force_left_ev_angstrom": 0.05, "structure_from_learned_potential": {"lattice_angstrom": [[11.987, 0.0, 0.0], [0.0, 11.987, 0.0], [0.0, 0.0, 11.987]], "sites_fractional": [["B", 0.3096, 0.9941, 0.472], ["O", 0.4481, 0.4888, 0.9724], ["O", 0.3491, 0.6717, 0.0686], ["B", 0.147, 0.4795, 0.12], ["N", 0.0597, 0.1926, 0.1998], ["O", 0.724, 0.3518, 0.5795], ["N", 0.7449, 0.9414, 0.6375], ["O", 0.2518, 0.1508, 0.3021], ["Si", 0.4991, 0.3636, 0.9969], ["Si", 0.4247, 0.7635, 0.1381], ["N", 0.2336, 0.0019, 0.5481], ["Si", 0.1265, 0.6106, 0.2855], ["B", 0.7657, 0.3378, 0.3131], ["O", 0.7963, 0.0725, 0.0248], ["O", 0.6703, 0.351, 0.7867], ["N", 0.7589, 0.9989, 0.3916], ["Si", 0.0455, 0.1138, 0.8628], ["B", 0.8192, 0.6898, 0.2398], ["N", 0.2359, 0.9686, 0.0073], ["O", 0.6383, 0.7981, 0.9758], ["Si", 0.7496, 0.7589, 0.8859], ["O", 0.546, 0.2876, 0.4788], ["O", 0.0817, 0.9974, 0.1377], ["B", 0.1722, 0.5484, 0.5998], ["Si", 0.571, 0.6606, 0.5265], ["N", 0.5123, 0.986, 0.6826], ["O", 0.3947, 0.045, 0.1682], ["Si", 0.6834, 0.0509, 0.0969], ["Si", 0.1282, 0.1951, 0.3297], ["B", 0.5182, 0.8266, 0.9431], ["N", 0.5228, 0.272, 0.8951], ["O", 0.0249, 0.7557, 0.8142], ["N", 0.2586, 0.566, 0.335], ["N", 0.3535, 0.8255, 0.6302], ["O", 0.612, 0.3805, 0.0701], ["O", 0.99, 0.2102, 0.7826], ["B", 0.614, 0.2575, 0.8167], ["N", 0.3977, 0.0669, 0.926], ["Si", 0.42, 0.9009, 0.7332], ["O", 0.1177, 0.5847, 0.1527], ["Si", 0.3736, 0.0997, 0.2903], ["O", 0.0076, 0.9872, 0.8255], ["N", 0.4901, 0.8069, 0.831], ["B", 0.1174, 0.3712, 0.493], ["B", 0.2934, 0.3382, 0.0816], ["N", 0.8686, 0.4075, 0.2942], ["O", 0.0794, 0.7379, 0.2884], ["Si", 0.6356, 0.0442, 0.6801], ["B", 0.4637, 0.2855, 0.4013], ["N", 0.7564, 0.2427, 0.3884], ["O", 0.6295, 0.5408, 0.4881], ["O", 0.4015, 0.3056, 0.0734], ["Si", 0.3753, 0.5404, 0.0765], ["Si", 0.9224, 0.392, 0.162], ["Si", 0.0212, 0.7199, 0.6826], ["N", 0.1564, 0.3269, 0.3868], ["B", 0.5613, 0.5968, 0.1792], ["Si", 0.9829, 0.8645, 0.8833], ["B", 0.6469, 0.4255, 0.1674], ["O", 0.69, 0.1292, 0.2062], ["B", 0.0059, 0.0243, 0.4542], ["N", 0.7926, 0.6367, 0.9292], ["O", 0.4608, 0.1951, 0.3285], ["Si", 0.9073, 0.5181, 0.3766], ["N", 0.2609, 0.4546, 0.0887], ["B", 0.9173, 0.2971, 0.8026], ["N", 0.5578, 0.7144, 0.1633], ["N", 0.2833, 0.9448, 0.7725], ["Si", 0.6746, 0.2498, 0.5094], ["O", 0.6638, 0.9272, 0.1443], ["N", 0.0111, 0.1357, 0.002], ["B", 0.1976, 0.7332, 0.5543], ["B", 0.0528, 0.104, 0.1166], ["O", 0.2145, 0.2579, 0.0919], ["Si", 0.7364, 0.1146, 0.33], ["B", 0.8449, 0.3546, 0.0043], ["N", 0.8552, 0.2854, 0.9076], ["N", 0.0566, 0.5739, 0.6443], ["N", 0.4397, 0.6718, 0.4675], ["Si", 0.2307, 0.9005, 0.647], ["N", 0.8706, 0.5198, 0.5131], ["N", 0.6849, 0.7612, 0.7617], ["N", 0.4507, 0.8667, 0.0403], ["O", 0.5811, 0.0855, 0.0203], ["Si", 0.3334, 0.6881, 0.3742], ["O", 0.0389, 0.5362, 0.3572], ["N", 0.1994, 0.4497, 0.5341], ["O", 0.0182, 0.3603, 0.5452], ["N", 0.6945, 0.1282, 0.5757], ["O", 0.9253, 0.0373, 0.533], ["O", 0.8485, 0.6322, 0.3251], ["Si", 0.788, 0.0234, 0.5278], ["Si", 0.1282, 0.8416, 0.3616], ["N", 0.8664, 0.4671, 0.0454], ["N", 0.8535, 0.2823, 0.1039], ["Si", 0.3736, 0.9895, 0.0457], ["Si", 0.76, 0.8006, 0.6435], ["Si", 0.6677, 0.7957, 0.1199], ["O", 0.6584, 0.5386, 0.1834], ["N", 0.3759, 0.9812, 0.3766], ["O", 0.8477, 0.8525, 0.8989], ["Si", 0.8768, 0.1797, 0.0094], ["Si", 0.9622, 0.4631, 0.6163], ["O", 0.4627, 0.5352, 0.1838], ["O", 0.3866, 0.3723, 0.3945], ["O", 0.8916, 0.7515, 0.6481], ["N", 0.8939, 0.3906, 0.7258], ["O", 0.0563, 0.865, 0.9968], ["O", 0.7371, 0.5385, 0.682], ["Si", 0.2649, 0.4313, 0.4043], ["N", 0.2233, 0.7639, 0.4414], ["Si", 0.7533, 0.4055, 0.6988], ["Si", 0.3847, 0.6941, 0.6038], ["N", 0.2548, 0.635, 0.6042], ["B", 0.1264, 0.939, 0.0477], ["B", 0.1118, 0.2817, 0.1364], ["O", 0.6724, 0.3572, 0.2531], ["N", 0.6241, 0.1373, 0.7976], ["Si", 0.7467, 0.5791, 0.5515], ["N", 0.7066, 0.7183, 0.5373], ["N", 0.1228, 0.8021, 0.622], ["B", 0.5651, 0.7436, 0.7519], ["O", 0.0564, 0.1179, 0.4117], ["B", 0.3205, 0.8925, 0.307], ["N", 0.0659, 0.3916, 0.1362], ["B", 0.8317, 0.56, 0.9902], ["Si", 0.2671, 0.032, 0.8782], ["N", 0.366, 0.7859, 0.2671], ["N", 0.5157, 0.677, 0.6624], ["N", 0.7917, 0.7469, 0.1535], ["O", 0.2111, 0.9153, 0.2829], ["O", 0.1783, 0.1293, 0.849], ["O", 0.0327, 0.9177, 0.4157], ["Si", 0.5234, 0.1284, 0.9047]]}, "structure_after_r2scan": {"lattice_angstrom": [[11.93, -0.107, 0.062], [-0.107, 11.931, -0.042], [0.062, -0.042, 12.089]], "sites_fractional": [["B", 0.3104, 0.9997, 0.4724], ["O", 0.4487, 0.488, 0.9747], ["O", 0.3489, 0.6707, 0.0711], ["B", 0.1447, 0.4801, 0.1205], ["N", 0.0548, 0.1929, 0.1988], ["O", 0.7192, 0.3512, 0.5839], ["N", 0.7478, 0.942, 0.6385], ["O", 0.2516, 0.1538, 0.2916], ["Si", 0.4971, 0.3622, 0.9992], ["Si", 0.4257, 0.7637, 0.1394], ["N", 0.236, 0.0061, 0.5505], ["Si", 0.127, 0.6094, 0.2875], ["B", 0.759, 0.3372, 0.3132], ["O", 0.7992, 0.0702, 0.0226], ["O", 0.6716, 0.3565, 0.7927], ["N", 0.7609, 0.9979, 0.3934], ["Si", 0.0495, 0.1162, 0.8634], ["B", 0.8198, 0.6892, 0.2386], ["N", 0.2366, 0.968, 0.0087], ["O", 0.6385, 0.7934, 0.9751], ["Si", 0.7485, 0.7574, 0.8835], ["O", 0.5425, 0.2841, 0.4821], ["O", 0.0798, 0.9975, 0.136], ["B", 0.1719, 0.5486, 0.5967], ["Si", 0.5712, 0.6597, 0.5266], ["N", 0.5183, 0.9828, 0.6958], ["O", 0.3978, 0.0431, 0.1687], ["Si", 0.6868, 0.0494, 0.0966], ["Si", 0.1282, 0.1965, 0.3245], ["B", 0.5171, 0.8229, 0.9438], ["N", 0.524, 0.271, 0.8978], ["O", 0.0243, 0.7554, 0.8128], ["N", 0.259, 0.5678, 0.3368], ["N", 0.3553, 0.8279, 0.6318], ["O", 0.6083, 0.3774, 0.0742], ["O", 0.9958, 0.2119, 0.7831], ["B", 0.6177, 0.26, 0.8213], ["N", 0.4017, 0.0642, 0.9281], ["Si", 0.4207, 0.898, 0.7391], ["O", 0.1185, 0.5855, 0.1555], ["Si", 0.3736, 0.1026, 0.2879], ["O", 0.011, 0.9881, 0.8257], ["N", 0.4877, 0.8012, 0.8333], ["B", 0.1167, 0.3702, 0.49], ["B", 0.2879, 0.3369, 0.0783], ["N", 0.8615, 0.4086, 0.2917], ["O", 0.0789, 0.736, 0.294], ["Si", 0.6405, 0.0444, 0.6851], ["B", 0.4639, 0.2879, 0.4017], ["N", 0.7519, 0.2428, 0.3898], ["O", 0.6276, 0.5387, 0.4895], ["O", 0.3959, 0.3031, 0.0719], ["Si", 0.3744, 0.5393, 0.078], ["Si", 0.9166, 0.3946, 0.1596], ["Si", 0.0217, 0.7205, 0.6817], ["N", 0.1583, 0.3273, 0.3843], ["B", 0.5595, 0.5948, 0.1807], ["Si", 0.9835, 0.8646, 0.8823], ["B", 0.6415, 0.4225, 0.1714], ["O", 0.6975, 0.1252, 0.2073], ["B", 0.0082, 0.0249, 0.4538], ["N", 0.7908, 0.634, 0.9226], ["O", 0.4608, 0.2003, 0.3253], ["Si", 0.9042, 0.5183, 0.3746], ["N", 0.2583, 0.4536, 0.0888], ["B", 0.9191, 0.2962, 0.8002], ["N", 0.5579, 0.7123, 0.1628], ["N", 0.2836, 0.9451, 0.7744], ["Si", 0.6716, 0.2485, 0.5118], ["O", 0.6671, 0.9245, 0.1414], ["N", 0.0129, 0.1382, 0.0017], ["B", 0.1979, 0.7361, 0.5531], ["B", 0.0512, 0.1038, 0.1157], ["O", 0.2056, 0.2579, 0.084], ["Si", 0.7379, 0.1128, 0.3316], ["B", 0.8445, 0.3554, 0.0004], ["N", 0.8576, 0.2846, 0.9049], ["N", 0.0555, 0.5743, 0.641], ["N", 0.4424, 0.6767, 0.4666], ["Si", 0.2333, 0.904, 0.6478], ["N", 0.869, 0.5188, 0.5108], ["N", 0.6838, 0.7613, 0.7613], ["N", 0.4522, 0.8655, 0.0407], ["O", 0.5846, 0.0869, 0.0231], ["Si", 0.3353, 0.6917, 0.3746], ["O", 0.0373, 0.5328, 0.356], ["N", 0.1994, 0.449, 0.5328], ["O", 0.0152, 0.3592, 0.5395], ["N", 0.6943, 0.1269, 0.5768], ["O", 0.9272, 0.041, 0.5323], ["O", 0.8489, 0.6343, 0.3248], ["Si", 0.7895, 0.0243, 0.5286], ["Si", 0.1293, 0.8416, 0.364], ["N", 0.8648, 0.4691, 0.0424], ["N", 0.8495, 0.2837, 0.0995], ["Si", 0.3752, 0.9878, 0.0466], ["Si", 0.7613, 0.8005, 0.6443], ["Si", 0.6698, 0.7923, 0.1176], ["O", 0.6555, 0.536, 0.1882], ["N", 0.3744, 0.987, 0.3758], ["O", 0.8474, 0.8525, 0.8982], ["Si", 0.878, 0.1809, 0.0071], ["Si", 0.9609, 0.4618, 0.6121], ["O", 0.4595, 0.533, 0.185], ["O", 0.3897, 0.3762, 0.3965], ["O", 0.8924, 0.7516, 0.6478], ["N", 0.8946, 0.3888, 0.7233], ["O", 0.0546, 0.8644, 0.9952], ["O", 0.739, 0.5394, 0.6817], ["Si", 0.2665, 0.4328, 0.4046], ["N", 0.2262, 0.7684, 0.4425], ["Si", 0.7536, 0.4063, 0.7006], ["Si", 0.3849, 0.6962, 0.6026], ["N", 0.2538, 0.6372, 0.5999], ["B", 0.1253, 0.9382, 0.0476], ["B", 0.1038, 0.2822, 0.1325], ["O", 0.6644, 0.3535, 0.2564], ["N", 0.6311, 0.1396, 0.8015], ["Si", 0.746, 0.5777, 0.552], ["N", 0.7074, 0.7173, 0.5389], ["N", 0.1245, 0.8036, 0.6222], ["B", 0.5635, 0.7416, 0.7518], ["O", 0.0605, 0.1168, 0.4084], ["B", 0.3208, 0.8964, 0.3062], ["N", 0.0607, 0.3927, 0.1343], ["B", 0.8317, 0.561, 0.9857], ["Si", 0.2695, 0.0315, 0.8811], ["N", 0.3681, 0.7897, 0.268], ["N", 0.5142, 0.6761, 0.6613], ["N", 0.7926, 0.7424, 0.1509], ["O", 0.2109, 0.9146, 0.2823], ["O", 0.1837, 0.1308, 0.8523], ["O", 0.0334, 0.9167, 0.4187], ["Si", 0.5286, 0.1272, 0.9069]]}, "run_times": ["r²SCAN and HSE06 on the channel's crystal in our DFT code (4 atoms): 11 s on 16 vCPUs (Intel Xeon).", "melt, quench and vibrations of the glass with PET-MAD, 6 runs (134 atoms): 2,565 to 3,136 s each on 4 vCPUs (AMD EPYC).", "r²SCAN relaxation of the glass in our DFT code, 6 runs (134 atoms): 119 to 272 s each on 16 vCPUs (AMD EPYC).", "levels of the glass in our DFT code, once with HSE06 and twice with dielectric-dependent PBE0, 6 runs (134 atoms): 158 to 208 s each on 16 vCPUs (AMD EPYC).", "melt and quench of the insulator on the channel with PET-MAD, 10 runs (314 atoms): 810 to 2,029 s each on 16 vCPUs (AMD EPYC, Intel Xeon).", "r²SCAN relaxation of the stack in our DFT code, 10 runs (404 atoms): 629 to 1,217 s each on 16 vCPUs (Intel Xeon)."]}